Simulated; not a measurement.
{"formula": "BaSiO3", "space_group": "P2_1/c", "property": "effective masses", "method": {"name": "r²SCAN without spin–orbit coupling or phonons, as the bare bands' conductivity masses, averaged over each edge's carriers at 300 K", "program": "The DFT code and BoltzTraP2 26.3.1", "known_error": "We have no test on bands as narrow as its holes', whose masses depend strongly on the functional, and whose real carriers often hop as small polarons, while in our tests the electrons' masses of 12 semiconductors were 8% off HSE06's."}, "notes": ["A carrier's mass is the harmonic mean over directions.", "The distance to the next band is the least at one k-point, among the states within 0.1 eV of the edge.", "A density-of-states mass gives the effective density of states at 300 K, and can lie under the conductivity mass where a band isn't parabolic.", "Values are capped at 50 mₑ. A heavier mass is only rough, and the interpolation's noise can make it far too light.", "Coordinates of k are in the reciprocal axes of the conventional cell.", "The remaining notes are on the crystal's structure and ground state.", "The gap in r²SCAN is typically 20 to 30% too narrow, by our tests."], "caution": "The crystal's structure or ground state is in some doubt; see the notes after the results.", "structure": {"cell": {"a": 7.821, "b": 6.308, "c": 14.231, "beta": 118.38}, "sites": [["Ba", "4e", 0.2111, 0.0994, 0.1246], ["Ba", "4e", 0.2569, 0.5949, 0.334], ["Si", "4e", 0.1704, 0.0877, 0.4095], ["Si", "4e", 0.4523, 0.6478, 0.1123], ["O", "4e", 0.0265, 0.6085, 0.8566], ["O", "4e", 0.0676, 0.1868, 0.8984], ["O", "4e", 0.3125, 0.0917, 0.3496], ["O", "4e", 0.327, 0.057, 0.5387], ["O", "4e", 0.3971, 0.6365, 0.5457], ["O", "4e", 0.4356, 0.6637, 0.2197]], "relaxed_in": "r²SCAN", "starting_structure": "a calculated one from the Materials Project"}, "values": {"electron_mass_mₑ": 0.45, "electron_masses_by_direction_mₑ": {"at 20° from the normal to the bc plane": 0.42, "along b": 0.44, "at 20° from c": 0.48}, "electron_density_of_states_mass_mₑ": 0.44, "effective_density_of_conduction_states_at_300_K_per_cm3": 7.3e+18, "conduction_bottom_at": "Γ", "distance_to_the_next_conduction_band_eV": 0.28, "hole_mass_mₑ": 14, "hole_masses_by_direction_mₑ": {"along b": 7.9, "along c": 12, "normal to the bc plane": "over 50"}, "hole_density_of_states_mass_mₑ": 11, "effective_density_of_valence_states_at_300_K_per_cm3": 9.8e+20, "valence_top_at": "zone-boundary point k = (0.5, 0, 0)", "distance_to_the_next_valence_band_eV": 0.0}, "ground_state": {"method": "r²SCAN", "program": "dft", "energy_above_hull_meV_per_atom": 25, "magnetic_order": "none"}, "notes_on_the_results": {"notes": ["The valence band comes within 0.02 eV of its top at Γ too.", "Holes, whose edge lies at the zone-boundary point k = (0.5, 0, 0): 7.92 mₑ along b, 12.0 along c and 91 normal to the bc plane, with a harmonic mean of 13.6. Their band comes within 0.02 eV of that edge at Γ, where the gap counts as direct. Their density-of-states mass, with all bands and valleys, is 11.5 mₑ. At the edge's own wavevector, the next band lies 0.03 eV lower. Among the states within 0.1 eV of the edge, that vertical distance falls to zero.", "The remaining notes are on the crystal's structure and ground state.", "The crystal lies 25 meV per atom above another structure of this formula, one from the Materials Project in space group C2/c.", "Another structure of this formula, one from the Materials Project in space group P2_12_12_1, lies 10 meV per atom below the crystal."]}, "run_times": {"this_property": ["r²SCAN single point with band energies, 6 runs (40 atoms, 18 k-points): from 7 s (bands at 1 k-point) to 95 s (bands at 320 k-points) on 16 vCPUs (AMD EPYC), summing to 4.8 min.", "BoltzTraP2, band interpolation and Boltzmann transport (40 atoms, 14 bands, 312 irreducible k-points): 8 s on 4 vCPUs (AMD EPYC).", "Together these used 78 vCPU-minutes."]}}